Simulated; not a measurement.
{"formula": "CrFe2Ru", "space_group": "P4/mmm", "property": "electric field gradients and quadrupole couplings", "method": {"name": "r²SCAN", "program": "dft", "known_error": "In our tests on 74 crystals, none a known magnet or with a U, 83 quadrupole couplings lay typically 10% from the measured ones, but small ones can be far off, and in four salts with nearly degenerate d orbitals Fe's Mössbauer splittings were mostly 1.6 to 3 times too large."}, "notes": ["The gradients are for atoms at rest. Vzz is the tensor's principal value of largest size. A coupling is the size of eQVzz/h, for the isotope's tabulated quadrupole moment Q (Stone, IAEA, INDC(NDS)-0833, 2021).", "The gradients are those of the magnetic state, whose order, uneven filling of the orbitals or slight distortion can give a site a gradient or an asymmetry that the structure's symmetry forbids. Where it makes a site's atoms differ, the largest is given. An NQR line leaves out the hyperfine field of that order, which would split it.", "The remaining notes are on the crystal's structure and ground state.", "r²SCAN puts the magnetic metals Cr, Fe and Co too low in energy beside many of their compounds, so one that has been made can seem unstable, most of all where that element is among its competing phases.", "r²SCAN can give a metal moments that are too large, or that the real one lacks, and can choose the wrong order."], "caution": "Some of these results are doubtful; see the notes after them.", "structure": {"cell": {"a": 3.726, "c": 3.684}, "sites": [["Cr", "1a", 0, 0, 0], ["Fe", "2e", 0, 0.5, 0.5], ["Ru", "1c", 0.5, 0.5, 0]], "relaxed_in": "r²SCAN", "starting_structure": "a calculated one from the Alexandria database"}, "values": {"sites": {"Cr": {"Vzz_1e21_V_per_m2": 1.56, "asymmetry": 0.0, "Vzz_axis": "along c", "isotope": "53Cr", "quadrupole_coupling_size_MHz": 5.66, "highest_NQR_line_MHz": 2.83}, "Fe": {"Vzz_1e21_V_per_m2": -3.33, "asymmetry": 0.88}, "Ru": {"Vzz_1e21_V_per_m2": -3.13, "asymmetry": 0.0, "isotope": "101Ru", "quadrupole_coupling_size_MHz": 34.9, "highest_NQR_line_MHz": 10.5}}}, "ground_state": {"method": "r²SCAN", "program": "dft", "energy_above_hull_meV_per_atom": 99, "magnetic_order": "ferrimagnetic"}, "notes_on_the_results": {"notes": ["By Löwdin's projections, Cr's d orbitals hold 5.00 electrons, and dxy + dx²−y² − (dxz + dyz)/2 − dz² is 0.00, with z along the axis of Vzz. These counts move charge from anions to cations, so they compare only between sites with like neighbours, and to about 0.03 electron. A positive imbalance makes Vzz more positive, but uneven p orbitals, which aren't counted, often outweigh it.", "At Fe and Ru, a coarser mesh of k-points may change the gradient by up to a quarter, or by 0.04 × 10²¹ V/m² where it is small.", "Where the asymmetry is near 1, Vzz's sign and axis say little.", "The remaining notes are on the crystal's structure and ground state.", "The ground state leaves out spin–orbit coupling, which is strong on Ru, and can change or remove the moments, and with them the order and any gap."]}, "run_times": {"this_property": ["r²SCAN single point with electric field gradients, 2 runs (4 atoms, spin-polarised): 47 s (7,260 k-points) and 89 s (18,522 k-points) on 16 vCPUs (AMD EPYC).", "r²SCAN single point (4 atoms, 3,888 k-points, spin-polarised): 83 s on 4 vCPUs (AMD EPYC).", "Together these used 42 vCPU-minutes."]}}